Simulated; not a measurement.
{"formula": "SrCo2SbN", "space_group": "Cmcm", "property": "altermagnetism and spin splitting", "method": {"name": "r²SCAN", "program": "dft", "known_error": "Its classing of a given order agreed with a second analysis for all 137 antiferromagnets in our tests, so it is as sure as the calculated order and structure."}, "notes": ["The values leave out spin–orbit coupling.", "The remaining notes are on the crystal's structure and ground state.", "r²SCAN can give a metal moments that are too large, or that the real one lacks, and can choose the wrong order.", "r²SCAN puts the magnetic metals Cr, Fe and Co too low in energy beside many of their compounds, so this crystal's energy above the hull may be too high."], "caution": "The crystal's structure or ground state is in some doubt; see the notes after the results.", "values": {"is_altermagnet": false, "largest_spin_moment_within_a_sphere_μB": 1.33}, "structure": {"cell": {"a": 4.136, "b": 11.757, "c": 6.935}, "sites": [["Sr", "4c", 0, 0.4482, 0.25], ["Co", "8f", 0, 0.1424, 0.0653], ["Sb", "4c", 0, 0.7277, 0.25], ["N", "4a", 0, 0, 0]], "relaxed_in": "r²SCAN", "starting_structure": "a calculated one from the Alexandria database"}, "ground_state": {"method": "r²SCAN", "program": "dft", "energy_above_hull_meV_per_atom": 66, "magnetic_order": "antiferromagnetic"}, "notes_on_the_results": {"notes": ["In the calculated order, spins are parallel out to 2.56 Å, and opposed in half of the Co–Co pairs at 3.39 Å and in all at 3.47 Å. The real crystal's pattern can be another.", "It isn't an altermagnet, since a translation takes one spin's atoms to the other's, which makes the two spins' bands the same at every k-point. None of the orders that were searched is one.", "The remaining notes are on the crystal's structure and ground state.", "In its magnetic order, a distortion strains the crystal by up to 0.4% and shifts atoms by up to 0.03 Å, which is averaged out in the structure that is given."]}}